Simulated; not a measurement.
{"formula": "Cu2ZrF8", "space_group": "I222", "property": "electronic permittivity and Born charges", "method": {"name": "HSE06 perturbation theory, with the ions held, on the structure from r²SCAN, in its magnetic order", "program": "dft", "known_error": "In our tests of HSE06 on 15 magnetic insulators, beside four in which it gave no value or didn't finish, the electronic permittivity was typically 6% from the measured one, and no crystal's mean error was much over 10%, except in two compounds of Eu, whose values were 20 and 51% too high."}, "notes": ["The indices and the reflectance, at normal incidence, hold well below the gap and above the vibrations, and the polarisability is by Clausius and Mossotti's relation. A single permittivity is a mean over directions, and the single index and the reflectance follow from the mean electronic permittivity. The principal indices are listed lowest first, and the birefringence is their spread.", "Tensors have x along a and y in the plane of a and b, and a Born tensor is that of the atom at its site's listed position, with a row for each direction of the field. An element's sites are numbered in the structure's order.", "The structure's stability wasn't tested in HSE06.", "The remaining notes are on the crystal's structure and ground state.", "r²SCAN can choose the wrong magnetic order, or give one to a crystal that really has none."], "caution": "The crystal's structure or ground state is in some doubt; see the notes after the results.", "structure": {"cell": {"a": 5.18, "b": 5.412, "c": 9.886}, "sites": [["Cu", "4i", 0, 0, 0.268], ["Zr", "2b", 0.5, 0, 0], ["F", "8k", 0.1699, 0.1974, 0.6022], ["F", "8k", 0.2202, 0.1417, 0.8642]], "relaxed_in": "r²SCAN", "starting_structure": "a calculated one from the Alexandria database"}, "values": {"electronic_permittivity": 2.41, "refractive_index": 1.55, "principal_refractive_indices": [1.519, 1.548, 1.585], "birefringence": 0.065, "reflectance_below_the_gap": 0.047, "electronic_polarisability_Å3_per_formula_unit": 10.6, "electronic_permittivity_tensor": [[2.31, 0, 0], [0, 2.4, 0], [0, 0, 2.51]], "born_charges_e": [{"site": "Cu", "mean": 2.18, "tensor": [[2.01, -0.3, 0], [-0.34, 2.09, 0], [0, 0, 2.44]]}, {"site": "Zr", "mean": 4.86, "tensor": [[4.45, 0, 0], [0, 4.93, 0], [0, 0, 5.19]]}, {"site": "F1", "mean": -1.13, "tensor": [[-0.77, 0.08, -0.09], [0.07, -1.44, 0.63], [-0.08, 0.63, -1.18]]}, {"site": "F2", "mean": -1.17, "tensor": [[-1.34, 0, -0.7], [0.01, -0.84, 0.16], [-0.68, 0.13, -1.34]]}]}, "ground_state": {"method": "r²SCAN", "program": "dft", "energy_above_hull_meV_per_atom": 38, "magnetic_order": "antiferromagnetic"}, "notes_on_the_results": {"notes": ["The remaining notes are on the crystal's structure and ground state.", "Without a U, the gap in r²SCAN of a compound with moments on an open d shell can be several times too narrow."]}, "run_times": {"this_property": ["HSE06 single point (22 atoms, 18 k-points, spin-polarised): 98 s on 16 vCPUs (Intel Xeon).", "HSE06 DFPT permittivity and Born charges with their ground state (22 atoms, 18 k-points, further k-points of its own for the field's response, spin-polarised): 5.9 min on 32 vCPUs (Intel Xeon).", "Together these used 3.6 vCPU-hours."]}}